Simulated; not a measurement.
{"formula": "RbMnUTe5", "space_group": "Pmma", "property": "altermagnetism and spin splitting", "method": {"name": "r²SCAN+rVV10", "program": "dft", "known_error": "Its classing of a given order agreed with a second analysis for all 137 antiferromagnets in our tests, so it is as sure as the calculated order and structure."}, "notes": ["These values belong to the calculated collinear order, which may well not be the real one, and another order would have others.", "The values leave out spin–orbit coupling.", "The remaining notes are on the crystal's structure and ground state.", "A partly filled 5f shell has several states in r²SCAN, and a calculation can end in one that is up to 0.1 eV per atom above the lowest, with another gap and another ranking of the magnetic orders. In our tests, r²SCAN's volumes for metals with moments on uranium ran from 4% too small to 7% too large.", "The moments on uranium are the spins alone, without the orbital moment, which opposes the spin and is usually as large or larger. The real moments on uranium, and their order, may be quite different, and in many such metals they vanish.", "DFT can miss strong correlation in the 5f bands of uranium, so the real states at the Fermi level may be quite different.", "r²SCAN+rVV10 can give a metal moments that are too large, or that the real one lacks, and can choose the wrong order."], "caution": "The crystal's structure or ground state is in some doubt; see the notes after the results.", "values": {"is_altermagnet": false, "largest_spin_moment_within_a_sphere_μB": 3.85, "best_other_order_less_best_altermagnet_meV_per_magnetic_atom": -31}, "structure": {"cell": {"a": 6.1, "b": 8.116, "c": 10.478}, "sites": [["Rb", "2e", 0.25, 0, 0.2187], ["Mn", "2b", 0, 0.5, 0], ["U", "2f", 0.25, 0.5, 0.6769], ["Te", "2f", 0.25, 0.5, 0.2271], ["Te", "4h", 0, 0.2457, 0.5], ["Te", "4k", 0.25, 0.2514, 0.8964]], "relaxed_in": "r²SCAN+rVV10", "starting_structure": "a calculated one, made by putting other elements into a structure from the Materials Project or the Crystallography Open Database and relaxing it with the learned potential PET-OMat"}, "ground_state": {"method": "r²SCAN+rVV10", "program": "dft", "energy_above_hull_meV_per_atom": 46, "magnetic_order": "antiferromagnetic", "kind_of_order_is_decided_in_this_method": false}, "notes_on_the_results": {"notes": ["In the calculated order, spins are parallel out to 7.43 Å, and opposed in all of the Mn–Mn pairs at 8.12 Å and in all of the U–U pairs at 8.12 Å. The real crystal's pattern can be another.", "It isn't an altermagnet, since a translation takes one spin's atoms to the other's, which makes the two spins' bands the same at every k-point. Of the orders that were searched, the best altermagnet lies 31 meV per Mn or U atom higher. That compares the best order of each sort on the structure and k-points of the search's rougher runs, and so leaves out what each gains by relaxing.", "The remaining notes are on the crystal's structure and ground state.", "The magnetic order is undecided, since the lowest states are too close to rank with confidence."]}}